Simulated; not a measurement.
{"formula": "Li2SrSiO4", "space_group": "P3_121", "property": "dielectric response", "method": {"name": "r²SCAN perturbation theory, at 0 K", "program": "dft", "known_error": "In our tests against measurements, in r²SCAN, electronic permittivities of main-group and closed-shell compounds were typically 4% too high (65 crystals), and static ones under 20 were 4% off (85, mostly measured at room temperature)."}, "notes": ["The indices and the reflectance, at normal incidence, hold well below the gap and above the vibrations, and the polarisability is by Clausius and Mossotti's relation. A single permittivity is a mean over directions, and the single index and the reflectance follow from the mean electronic permittivity. The principal indices are listed lowest first, and the birefringence is their spread.", "Tensors have x along a and y in the plane of a and b, and a Born tensor is that of the atom at its site's listed position, with a row for each direction of the field. An element's sites are numbered in the structure's order.", "The listed frequencies are harmonic, at Γ and transverse, with each degenerate set given once. Stability away from Γ wasn't calculated.", "The static permittivity is for a cell that keeps its shape, so it leaves out any part from a piezoelectric strain.", "The remaining notes are on the crystal's structure and ground state.", "The gap in r²SCAN is typically 20 to 30% too narrow, by our tests."], "structure": {"cell": {"a": 5.014, "c": 12.435}, "sites": [["Li", "6c", 0.0724, 0.4093, 0.4208], ["Sr", "3a", 0.4178, 0, "1/3"], ["Si", "3b", 0.2778, 0, "5/6"], ["O", "6c", 0.0352, 0.4856, 0.0602], ["O", "6c", 0.0679, 0.7612, 0.4963]], "relaxed_in": "r²SCAN", "starting_structure": "a calculated one from the Materials Project"}, "values": {"static_permittivity": 7.83, "electronic_permittivity": 2.83, "ionic_permittivity": 5.0, "refractive_index": 1.68, "principal_refractive_indices": [1.68, 1.68, 1.684], "birefringence": 0.005, "reflectance_below_the_gap": 0.065, "electronic_polarisability_Å3_per_formula_unit": 8.15, "static_permittivity_tensor": [[7.95, 0, 0], [0, 7.95, 0], [0, 0, 7.59]], "electronic_permittivity_tensor": [[2.82, 0, 0], [0, 2.82, 0], [0, 0, 2.84]], "born_charges_e": [{"site": "Li", "mean": 1.01, "tensor": [[1.02, 0.01, -0.05], [0.08, 0.98, -0.02], [0.01, -0.02, 1.01]]}, {"site": "Sr", "mean": 2.45, "tensor": [[2.27, 0, 0], [0, 2.52, -0.17], [0, -0.16, 2.56]]}, {"site": "Si", "mean": 2.84, "tensor": [[2.8, 0, 0], [0, 2.98, 0.02], [0, 0.11, 2.74]]}, {"site": "O1", "mean": -1.81, "tensor": [[-1.84, 0.07, -0.16], [0.04, -1.62, 0.35], [-0.12, 0.37, -1.98]]}, {"site": "O2", "mean": -1.84, "tensor": [[-2.31, -0.13, 0.13], [-0.1, -1.52, 0.15], [0.09, 0.17, -1.68]]}], "infrared_active_frequencies_cm-1": [98, 107, 152, 173, 174, 188, 208, 209, 243, 249, 276, 308, 345, 370, 374, 383, 404, 410, 425, 434, 463, 481, 483, 518, 530, 536, 551, 553, 586, 820, 857, 865, 894, 898, 965], "permittivity_that_each_adds": [0.01, 0.08, 0.21, 0.06, 0.65, 0.44, 0.54, 0.72, 0.04, 0.05, 0.08, 0.03, 0.0, 0.23, 0.12, 0.01, 0.09, 0.02, 0.12, 0.37, 0.08, 0.09, 0.02, 0.06, 0.05, 0.28, 0.0, 0.07, 0.0, 0.01, 0.05, 0.16, 0.11, 0.15, 0.0], "other_optical_frequencies_cm-1": [96, 169, 237, 355, 400, 408, 435, 503, 534, 816, 889], "highest_polar_longitudinal_frequency_cm-1": 977}, "ground_state": {"method": "r²SCAN", "program": "dft", "energy_above_hull_meV_per_atom": 0, "magnetic_order": "none"}, "notes_on_the_results": {"notes": ["Of the 5.00 that the ions add to the mean permittivity, 0.72 comes from the vibration at 209 cm⁻¹ (kinetic energy 52% Sr, 35% O and 11% Si), 0.65 from that at 174 cm⁻¹ (40% Sr, 39% O and 15% Si) and 0.54 from that at 208 cm⁻¹ (80% O and 11% Sr). The lowest vibration that adds 0.1 or more is at 152 cm⁻¹ (77% Sr and 15% O), and adds 0.21. The polar vibrations' mean frequency, weighted by what each adds and taken over inverse squares, is 239 cm⁻¹. That leaves out those under 152 cm⁻¹, which together add only 0.10.", "The lowest optical vibration's kinetic energy is 66% Sr and 21% O, and the highest one's 54% O and 44% Si."]}, "run_times": {"this_property": ["r²SCAN DFPT Γ-point phonons, permittivity and Born charges with their ground state (24 atoms, 50 k-points, further k-points of its own for the field's response): 3.2 min on 4 vCPUs (Intel Xeon 6975P-C)."]}}